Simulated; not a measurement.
{"material": "amorphous Ga₀.₉Al₀.₁O₁.₀₉N₀.₂₇ on GaN", "family": "amorphous insulators on GaN and silicon carbide", "design": {"channel": "GaN", "host": "Ga", "guest": "Al", "share": 0.1, "nitrogen": 0.2}, "what": "one cell of amorphous Ga₀.₉Al₀.₁O₁.₀₉N₀.₂₇", "formula": "Al5Ga47N14O57", "method": "Quenched from the melt with the learned potential PET-MAD, which also gave the vibrations, and relaxed with its cell in r²SCAN (our DFT code). The gap with vibrations is from one snapshot, so its difference from the gap at rest is noisy. A gap is at Γ. It passes over one filled level for every 20 anions, and up to as many empty ones that are spread over fewer than ten atoms. The optical permittivity is from r²SCAN in VASP.", "check_against_measurements": {"summary": "Barriers for holes were compared with 18 photoemission values from three groups, mostly of simple oxides on GaN. A change of insulator within one group's values was 0.63 eV off, against 1.03 eV for predicting no change, but among the metal oxides alone it was hardly better than predicting no change. Barriers for electrons failed the same check (1.6 eV off, no better than no change), and oxynitrides, the interface's own dipole and the other properties are unchecked.", "properties": {"barrier for holes": {"bar": "missed, with an error in a change of 0.63 eV, where 0.5 was allowed and predicting no change gives 1.03", "least_change_taken_as_resolved": "0.65 eV"}}, "failed": {"barrier for electrons": "an error in a change of 1.63 eV, against a bar of 0.50 and 1.60 for predicting no change"}}, "known_limit": "Against 12 measured cases on GaN and SiC, ten of this method's conduction edges were within about 0.8 eV, as often high as low. MgO's was about 3 eV too low, and that of an oxide of Al and Ti 1.5 eV too high. So a change in the barrier for electrons between insulators was no better than predicting none.", "caveats": ["By our own rule, a cell is partly crystallised if its cations' strongest Bragg peak is over half a perfect crystal's. Glassy ones have 0.15 to 0.4 of it, and some lie between.", "The hybrid's gaps of these glasses can miss those of real films by about 2 eV either way. Silica's is 9.9 eV against a measured 8.9 (Afanas'ev and Stesmans, 2000), and MgO's barriers on GaN are 2.3 eV for holes and 0.1 for electrons, against a measured 1.2 and 2.8 (Supardan and colleagues, 2019)."], "quench_ps": 14.4, "partly_crystallised": false, "density_g_cm3": 4.967, "optical_permittivity_zz": 3.833, "gap_ev": {"r2scan": 2.257, "hse06": 3.225, "dielectric_dependent_pbe0": 4.049, "dielectric_dependent_pbe0_with_vibrations": 3.857}, "cations": {"Al": {"anions_around": 4.2, "median_bond_angstrom": 1.791}, "Ga": {"anions_around": 4.298, "median_bond_angstrom": 1.903}}, "largest_force_left_ev_angstrom": 0.022, "structure_from_learned_potential": {"lattice_angstrom": [[11.498, 0.0, 0.0], [0.0, 11.498, 0.0], [0.0, 0.0, 11.498]], "sites_fractional": [["O", 0.6804, 0.9446, 0.1932], ["O", 0.8331, 0.3343, 0.4543], ["N", 0.5209, 0.4408, 0.119], ["O", 0.3158, 0.0426, 0.9546], ["Ga", 0.3764, 0.4294, 0.3691], ["O", 0.4307, 0.1291, 0.7732], ["Ga", 0.6203, 0.5171, 0.2531], ["O", 0.7175, 0.4907, 0.6304], ["Al", 0.3026, 0.2103, 0.2273], ["O", 0.1789, 0.6912, 0.8879], ["O", 0.5145, 0.5198, 0.3841], ["O", 0.0347, 0.9601, 0.341], ["Ga", 0.1924, 0.7187, 0.0461], ["N", 0.3543, 0.6701, 0.104], ["Ga", 0.1578, 0.348, 0.9957], ["N", 0.855, 0.619, 0.8312], ["Ga", 0.7264, 0.3387, 0.5779], ["Al", 0.3682, 0.4596, 0.6411], ["Ga", 0.6985, 0.6622, 0.8777], ["Ga", 0.1936, 0.0884, 0.8611], ["Ga", 0.9609, 0.0909, 0.411], ["Ga", 0.7597, 0.6983, 0.465], ["Ga", 0.8771, 0.5615, 0.6752], ["Ga", 0.0594, 0.9725, 0.6441], ["O", 0.8201, 0.9021, 0.9324], ["Ga", 0.0679, 0.3292, 0.7619], ["Ga", 0.7457, 0.0729, 0.6705], ["O", 0.9135, 0.3414, 0.721], ["Al", 0.9529, 0.6524, 0.116], ["O", 0.1394, 0.6089, 0.471], ["N", 0.5263, 0.0292, 0.368], ["Ga", 0.3462, 0.761, 0.2495], ["O", 0.6053, 0.6745, 0.2072], ["N", 0.7977, 0.0937, 0.366], ["Ga", 0.5023, 0.7445, 0.0834], ["O", 0.9647, 0.495, 0.5492], ["Ga", 0.6586, 0.9023, 0.9015], ["Ga", 0.958, 0.1576, 0.0156], ["O", 0.4861, 0.3777, 0.694], ["O", 0.2079, 0.0263, 0.7114], ["O", 0.6888, 0.1723, 0.1464], ["O", 0.0096, 0.8754, 0.7702], ["Ga", 0.0746, 0.0491, 0.2105], ["Ga", 0.528, 0.0096, 0.1909], ["N", 0.2293, 0.0762, 0.1971], ["O", 0.0466, 0.0623, 0.913], ["O", 0.2806, 0.4615, 0.969], ["N", 0.4273, 0.8839, 0.1573], ["O", 0.9054, 0.0508, 0.6856], ["O", 0.3046, 0.4274, 0.508], ["O", 0.7004, 0.9641, 0.5619], ["Ga", 0.7985, 0.058, 0.202], ["Ga", 0.3599, 0.5033, 0.1051], ["O", 0.0009, 0.1884, 0.2896], ["O", 0.4561, 0.5846, 0.6231], ["O", 0.8741, 0.7025, 0.5731], ["O", 0.1797, 0.2484, 0.8575], ["O", 0.2107, 0.2645, 0.3557], ["N", 0.9361, 0.0297, 0.1202], ["Ga", 0.4814, 0.1764, 0.437], ["O", 0.0875, 0.8497, 0.5383], ["Ga", 0.8074, 0.2765, 0.8167], ["Ga", 0.6842, 0.9752, 0.4043], ["Ga", 0.0073, 0.7251, 0.8331], ["O", 0.8738, 0.5317, 0.0832], ["Ga", 0.6062, 0.8653, 0.6528], ["Ga", 0.3597, 0.0444, 0.6555], ["Al", 0.901, 0.4679, 0.4106], ["O", 0.2744, 0.9634, 0.4446], ["O", 0.3546, 0.1654, 0.5416], ["N", 0.5605, 0.2544, 0.927], ["O", 0.1023, 0.6209, 0.1513], ["N", 0.0565, 0.4412, 0.8898], ["O", 0.7825, 0.5653, 0.3729], ["O", 0.0701, 0.099, 0.5292], ["Ga", 0.5998, 0.4195, 0.9639], ["O", 0.6453, 0.9989, 0.7707], ["Ga", 0.1937, 0.2067, 0.5041], ["Ga", 0.0868, 0.3171, 0.2444], ["Ga", 0.2892, 0.9646, 0.0998], ["Ga", 0.9181, 0.8723, 0.0648], ["O", 0.5768, 0.0202, 0.992], ["N", 0.8803, 0.772, 0.1854], ["O", 0.6228, 0.7247, 0.5507], ["Ga", 0.6833, 0.1519, 0.9845], ["Ga", 0.7274, 0.7822, 0.2151], ["O", 0.0488, 0.6305, 0.7038], ["Ga", 0.0368, 0.7021, 0.562], ["O", 0.2901, 0.5154, 0.2684], ["N", 0.6987, 0.2298, 0.6962], ["Ga", 0.4226, 0.9184, 0.4415], ["O", 0.6157, 0.2554, 0.4749], ["O", 0.4292, 0.7624, 0.3937], ["O", 0.7659, 0.3858, 0.9284], ["Ga", 0.5793, 0.5209, 0.7146], ["Ga", 0.1874, 0.5391, 0.8534], ["O", 0.6368, 0.7692, 0.001], ["Ga", 0.5519, 0.2861, 0.1766], ["O", 0.1669, 0.8694, 0.0799], ["N", 0.8296, 0.145, 0.9121], ["Ga", 0.5447, 0.242, 0.759], ["O", 0.0286, 0.4539, 0.3174], ["O", 0.4501, 0.1574, 0.1387], ["Ga", 0.1373, 0.4749, 0.5657], ["O", 0.1992, 0.7622, 0.3158], ["Ga", 0.5003, 0.649, 0.4822], ["O", 0.129, 0.3167, 0.6077], ["Ga", 0.8981, 0.4886, 0.9349], ["O", 0.0293, 0.2832, 0.0813], ["Ga", 0.1482, 0.593, 0.3049], ["N", 0.5798, 0.5501, 0.8708], ["O", 0.4295, 0.2809, 0.315], ["Ga", 0.9136, 0.9962, 0.8399], ["Al", 0.154, 0.8844, 0.4014], ["O", 0.2341, 0.3256, 0.1455], ["O", 0.6741, 0.3598, 0.2636], ["O", 0.2371, 0.493, 0.7078], ["Ga", 0.7359, 0.2488, 0.3595], ["O", 0.7286, 0.8239, 0.3735], ["O", 0.4552, 0.9222, 0.6046], ["O", 0.9935, 0.7453, 0.9927], ["O", 0.6381, 0.7822, 0.7833], ["Ga", 0.4524, 0.124, 0.9471]]}, "structure_after_r2scan": {"lattice_angstrom": [[11.091, 0.319, 0.048], [0.319, 11.514, -0.127], [0.048, -0.127, 11.844]], "sites_fractional": [["O", 0.6761, 0.9504, 0.1909], ["O", 0.8341, 0.3323, 0.4618], ["N", 0.5279, 0.4391, 0.1212], ["O", 0.3218, 0.032, 0.9513], ["Ga", 0.3807, 0.4346, 0.3709], ["O", 0.4306, 0.1327, 0.7711], ["Ga", 0.6263, 0.5195, 0.255], ["O", 0.7153, 0.4928, 0.6365], ["Al", 0.3048, 0.2091, 0.2287], ["O", 0.1907, 0.6818, 0.8871], ["O", 0.5163, 0.5263, 0.3833], ["O", 0.0305, 0.9664, 0.3383], ["Ga", 0.1883, 0.7149, 0.044], ["N", 0.3546, 0.6689, 0.1062], ["Ga", 0.157, 0.3425, 0.0], ["N", 0.8567, 0.6195, 0.8254], ["Ga", 0.7304, 0.338, 0.5887], ["Al", 0.3702, 0.4605, 0.6347], ["Ga", 0.6936, 0.6607, 0.8785], ["Ga", 0.196, 0.08, 0.8594], ["Ga", 0.9577, 0.1009, 0.4089], ["Ga", 0.7556, 0.7027, 0.4595], ["Ga", 0.8699, 0.5703, 0.6709], ["Ga", 0.0611, 0.976, 0.6425], ["O", 0.8274, 0.8988, 0.934], ["Ga", 0.0794, 0.3288, 0.7634], ["Ga", 0.75, 0.07, 0.6684], ["O", 0.9208, 0.3309, 0.7242], ["Al", 0.9512, 0.6477, 0.1091], ["O", 0.1274, 0.6091, 0.4668], ["N", 0.5212, 0.0303, 0.3743], ["Ga", 0.3447, 0.7609, 0.2492], ["O", 0.6119, 0.674, 0.2016], ["N", 0.7909, 0.0962, 0.363], ["Ga", 0.5051, 0.7407, 0.0832], ["O", 0.957, 0.4905, 0.5514], ["Ga", 0.6627, 0.8986, 0.897], ["Ga", 0.9585, 0.1515, 0.0168], ["O", 0.4898, 0.3819, 0.6963], ["O", 0.2073, 0.0272, 0.7091], ["O", 0.6961, 0.1814, 0.1342], ["O", 0.0173, 0.8661, 0.7663], ["Ga", 0.072, 0.0518, 0.2119], ["Ga", 0.5145, 0.0075, 0.2067], ["N", 0.2294, 0.0786, 0.1914], ["O", 0.054, 0.047, 0.92], ["O", 0.2891, 0.449, 0.9781], ["N", 0.4253, 0.8803, 0.1604], ["O", 0.9138, 0.0499, 0.6936], ["O", 0.3048, 0.4346, 0.5059], ["O", 0.7094, 0.9623, 0.5599], ["Ga", 0.7927, 0.0625, 0.2021], ["Ga", 0.3607, 0.5027, 0.1116], ["O", 0.9905, 0.1948, 0.2876], ["O", 0.4533, 0.5867, 0.6213], ["O", 0.8658, 0.7084, 0.5716], ["O", 0.1835, 0.2396, 0.8625], ["O", 0.2065, 0.2599, 0.3558], ["N", 0.935, 0.0301, 0.1203], ["Ga", 0.4779, 0.1817, 0.4397], ["O", 0.0798, 0.8565, 0.5337], ["Ga", 0.8141, 0.269, 0.8162], ["Ga", 0.6862, 0.9789, 0.4084], ["Ga", 0.0157, 0.7182, 0.8302], ["O", 0.8635, 0.5378, 0.0695], ["Ga", 0.6123, 0.866, 0.6538], ["Ga", 0.3609, 0.0535, 0.6537], ["Al", 0.8986, 0.4644, 0.4153], ["O", 0.267, 0.966, 0.4411], ["O", 0.3508, 0.1692, 0.5435], ["N", 0.5539, 0.2555, 0.9259], ["O", 0.1038, 0.6137, 0.15], ["N", 0.0634, 0.44, 0.8907], ["O", 0.7767, 0.5649, 0.374], ["O", 0.063, 0.1079, 0.5277], ["Ga", 0.5972, 0.4201, 0.9652], ["O", 0.6572, 0.9901, 0.7649], ["Ga", 0.1863, 0.2117, 0.5012], ["Ga", 0.0812, 0.3163, 0.2421], ["Ga", 0.2858, 0.962, 0.0937], ["Ga", 0.93, 0.8718, 0.0656], ["O", 0.5815, 0.0216, 0.9799], ["N", 0.8867, 0.7749, 0.1821], ["O", 0.6182, 0.7307, 0.549], ["Ga", 0.6837, 0.1496, 0.9804], ["Ga", 0.7283, 0.7879, 0.213], ["O", 0.0536, 0.6288, 0.6906], ["Ga", 0.0325, 0.7125, 0.5615], ["O", 0.2919, 0.5152, 0.2683], ["N", 0.7019, 0.2277, 0.6985], ["Ga", 0.422, 0.9191, 0.4445], ["O", 0.6095, 0.2619, 0.4852], ["O", 0.4285, 0.7641, 0.3921], ["O", 0.7664, 0.3857, 0.9207], ["Ga", 0.5735, 0.5257, 0.7226], ["Ga", 0.2036, 0.527, 0.8624], ["O", 0.6383, 0.7696, 0.9973], ["Ga", 0.559, 0.2855, 0.178], ["O", 0.1601, 0.8682, 0.0794], ["N", 0.8339, 0.1404, 0.9092], ["Ga", 0.5436, 0.2466, 0.7632], ["O", 0.0218, 0.4555, 0.3152], ["O", 0.4534, 0.1566, 0.1499], ["Ga", 0.1304, 0.4854, 0.5769], ["O", 0.1929, 0.7602, 0.3157], ["Ga", 0.496, 0.6514, 0.4859], ["O", 0.1367, 0.3232, 0.6114], ["Ga", 0.8973, 0.4887, 0.9261], ["O", 0.0247, 0.2796, 0.0784], ["Ga", 0.1417, 0.5939, 0.304], ["N", 0.5719, 0.5526, 0.8758], ["O", 0.4328, 0.2842, 0.3183], ["Ga", 0.9195, 0.9892, 0.8425], ["Al", 0.1487, 0.8851, 0.4006], ["O", 0.2299, 0.3251, 0.15], ["O", 0.6779, 0.3593, 0.2704], ["O", 0.242, 0.4864, 0.7146], ["Ga", 0.7304, 0.2537, 0.3716], ["O", 0.7228, 0.8252, 0.3686], ["O", 0.457, 0.9266, 0.6021], ["O", 0.9996, 0.7343, 0.9891], ["O", 0.6298, 0.7795, 0.7828], ["Ga", 0.4516, 0.1218, 0.9364]]}, "run_times": ["r²SCAN and HSE06 on the channel's crystal in our DFT code (4 atoms): 11 s on 16 vCPUs (Intel Xeon).", "melt, quench and vibrations of the glass with PET-MAD, 6 runs (123 atoms): 2,472 to 3,175 s each on 4 vCPUs (AMD EPYC).", "r²SCAN relaxation of the glass in our DFT code, 6 runs (123 atoms): 132 to 253 s each on 16 vCPUs (AMD EPYC, Intel Xeon).", "levels of the glass in our DFT code, once with HSE06 and twice with dielectric-dependent PBE0, 6 runs (123 atoms): 309 to 691 s each on 16 vCPUs (AMD EPYC, Intel Xeon).", "melt and quench of the insulator on the channel with PET-MAD, 10 runs (311 atoms): 1,195 to 1,805 s each on 16 vCPUs (AMD EPYC, Intel Xeon).", "r²SCAN relaxation of the stack in our DFT code, 10 runs (401 atoms): 343 to 696 s each on 16 vCPUs (AMD EPYC, Intel Xeon)."]}